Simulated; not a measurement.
{"series": "A molecule breaks one of a surface atom's bonds (the etchant: H₂O; the surface: Ge(111), with one H on each top Ge atom; the site: 1; the bond: to *Ge (a back bond); the atom's end groups: (OH); the atom's bonds to the solid: 3)", "what_changes": "the proton's relay", "about": "These values are gathered from the members' own records, and the series may have further members that aren't given here. A pair of members is compared in the methods that have both. The methods disagree on it if two put it in opposite orders, each by more than any stated margin, and it's otherwise too close to tell if one is within that margin. Signs are counted likewise. A percentage is null where the mean size is within the margin. Agreement between methods doesn't show that they're right.", "quantities": [{"quantity": "the barrier from the lowest earlier minimum on the surface to the saddle, in eV", "methods_and_checks": ["Plane-wave PAW DFT on slabs in VASP 6.6.1, with no zero-point terms. A learned potential proposed the structures, r²SCAN+rVV10 converged them, and any other method is a single point on those. Where 17 saddles from the same search were set against experiments, mostly for small molecules on silicon and metals, r²SCAN+rVV10's energy from the gas was off by 0.38 eV on average (70% of their mean size), and too low in 16. Against seven measured activation energies of eliminations from silanes, halodisilanes and germanes in the gas, r²SCAN+rVV10 with zero-point terms was off by 0.18 eV on average (8%), and missed our mark on the changes between like reactions (0.28 eV off, or about 100% of their mean size). On those molecules ωB97M-V (7%) and CCSD(T) (5%) met our marks. The highest step of one atom's removal didn't predict the measured activation energies of eight whole etches of Si and SiO₂, and missed our mark. Three of those, all by halogens or their atoms, had a stage for which no path to a stable product was found, and the other five were off by 0.8 eV on average (about 80%). These checks, and any counts of repeated searches, are from calculations in our DFT code, another code. The quickest 26 of 28 steps that were searched afresh in both codes had the same sort of outcome, though in one a search found only a part of the path. Their r²SCAN+rVV10 barriers and other energies differed by a mean 0.018 eV (under 2%), and by at most 0.05 eV but for two reaction energies (0.13 and 0.28 eV), whose searches probably found different products. The other 2 weren't compared. RPBE has no dispersion term, so can put a state that dispersion binds, as it does a large adsorbed molecule, far too high. The methods' agreement is therefore also counted without it. A value “on a cluster” is a hybrid's on the slab, corrected to the named method on a cluster that is cut from it, and so isn't independent of that hybrid's."], "members": [{"member": "H₂O", "r²SCAN+rVV10": 2.62, "HSE06-D3(BJ)": 2.88, "rev-vdW-DF2": 2.55, "RPBE": 3.1, "ωB97M-V on a cluster": 2.96}, {"member": "NH₃", "r²SCAN+rVV10": 2.44, "HSE06-D3(BJ)": 2.68, "rev-vdW-DF2": 2.4, "RPBE": 2.99, "ωB97M-V on a cluster": 2.71}, {"member": "none", "r²SCAN+rVV10": 2.07, "HSE06-D3(BJ)": 2.26, "rev-vdW-DF2": 2.08, "RPBE": 2.34, "ωB97M-V on a cluster": 2.26}], "agreement": {"margin": 0.03, "all methods but RPBE and ωB97M-V on a cluster": {"on_each_member's_sign": {"agree": 3, "disagree": 0}, "on_each_pair's_order": {"agree": 3, "disagree": 0}}, "all methods": {"on_each_member's_sign": {"agree": 3, "disagree": 0}, "on_each_pair's_order": {"agree": 3, "disagree": 0}}, "HSE06-D3(BJ) against r²SCAN+rVV10": {"on_each_member's_sign": {"agree": 3, "disagree": 0}, "on_each_pair's_order": {"agree": 3, "disagree": 0}, "mean_difference": 0.23, "mean_absolute_difference_as_percent_of_the_mean_size": 9.7, "mean_absolute_difference_in_changes_between_members_as_percent_of_their_mean_size": 12.7}, "rev-vdW-DF2 against r²SCAN+rVV10": {"on_each_member's_sign": {"agree": 3, "disagree": 0}, "on_each_pair's_order": {"agree": 3, "disagree": 0}, "mean_difference": -0.0333, "mean_absolute_difference_as_percent_of_the_mean_size": 1.7, "mean_absolute_difference_in_changes_between_members_as_percent_of_their_mean_size": 14.5}, "RPBE against r²SCAN+rVV10": {"on_each_member's_sign": {"agree": 3, "disagree": 0}, "on_each_pair's_order": {"agree": 3, "disagree": 0}, "mean_difference": 0.433, "mean_absolute_difference_as_percent_of_the_mean_size": 18.2, "mean_absolute_difference_in_changes_between_members_as_percent_of_their_mean_size": 50.9}, "ωB97M-V on a cluster against r²SCAN+rVV10": {"on_each_member's_sign": {"agree": 3, "disagree": 0}, "on_each_pair's_order": {"agree": 3, "disagree": 0}, "mean_difference": 0.267, "mean_absolute_difference_as_percent_of_the_mean_size": 11.2, "mean_absolute_difference_in_changes_between_members_as_percent_of_their_mean_size": 27.3}}}, {"quantity": "the largest rise on the whole way from the reactants to the products, any desorption included, in eV", "methods_and_checks": ["Plane-wave PAW DFT on slabs in VASP 6.6.1, with no zero-point terms. A learned potential proposed the structures, r²SCAN+rVV10 converged them, and any other method is a single point on those. Where 17 saddles from the same search were set against experiments, mostly for small molecules on silicon and metals, r²SCAN+rVV10's energy from the gas was off by 0.38 eV on average (70% of their mean size), and too low in 16. Against seven measured activation energies of eliminations from silanes, halodisilanes and germanes in the gas, r²SCAN+rVV10 with zero-point terms was off by 0.18 eV on average (8%), and missed our mark on the changes between like reactions (0.28 eV off, or about 100% of their mean size). On those molecules ωB97M-V (7%) and CCSD(T) (5%) met our marks. The highest step of one atom's removal didn't predict the measured activation energies of eight whole etches of Si and SiO₂, and missed our mark. Three of those, all by halogens or their atoms, had a stage for which no path to a stable product was found, and the other five were off by 0.8 eV on average (about 80%). These checks, and any counts of repeated searches, are from calculations in our DFT code, another code. The quickest 26 of 28 steps that were searched afresh in both codes had the same sort of outcome, though in one a search found only a part of the path. Their r²SCAN+rVV10 barriers and other energies differed by a mean 0.018 eV (under 2%), and by at most 0.05 eV but for two reaction energies (0.13 and 0.28 eV), whose searches probably found different products. The other 2 weren't compared. RPBE has no dispersion term, so can put a state that dispersion binds, as it does a large adsorbed molecule, far too high. The methods' agreement is therefore also counted without it. A value “on a cluster” is a hybrid's on the slab, corrected to the named method on a cluster that is cut from it, and so isn't independent of that hybrid's."], "members": [{"member": "H₂O", "r²SCAN+rVV10": 2.62, "HSE06-D3(BJ)": 2.88, "rev-vdW-DF2": 2.55, "RPBE": 3.1, "ωB97M-V on a cluster": 2.96}, {"member": "NH₃", "r²SCAN+rVV10": 2.44, "HSE06-D3(BJ)": 2.68, "rev-vdW-DF2": 2.4, "RPBE": 2.99, "ωB97M-V on a cluster": 2.71}, {"member": "none", "r²SCAN+rVV10": 2.07, "HSE06-D3(BJ)": 2.26, "rev-vdW-DF2": 2.08, "RPBE": 2.34, "ωB97M-V on a cluster": 2.26}], "agreement": {"margin": 0.03, "all methods but RPBE and ωB97M-V on a cluster": {"on_each_member's_sign": {"agree": 3, "disagree": 0}, "on_each_pair's_order": {"agree": 3, "disagree": 0}}, "all methods": {"on_each_member's_sign": {"agree": 3, "disagree": 0}, "on_each_pair's_order": {"agree": 3, "disagree": 0}}, "HSE06-D3(BJ) against r²SCAN+rVV10": {"on_each_member's_sign": {"agree": 3, "disagree": 0}, "on_each_pair's_order": {"agree": 3, "disagree": 0}, "mean_difference": 0.23, "mean_absolute_difference_as_percent_of_the_mean_size": 9.7, "mean_absolute_difference_in_changes_between_members_as_percent_of_their_mean_size": 12.7}, "rev-vdW-DF2 against r²SCAN+rVV10": {"on_each_member's_sign": {"agree": 3, "disagree": 0}, "on_each_pair's_order": {"agree": 3, "disagree": 0}, "mean_difference": -0.0333, "mean_absolute_difference_as_percent_of_the_mean_size": 1.7, "mean_absolute_difference_in_changes_between_members_as_percent_of_their_mean_size": 14.5}, "RPBE against r²SCAN+rVV10": {"on_each_member's_sign": {"agree": 3, "disagree": 0}, "on_each_pair's_order": {"agree": 3, "disagree": 0}, "mean_difference": 0.433, "mean_absolute_difference_as_percent_of_the_mean_size": 18.2, "mean_absolute_difference_in_changes_between_members_as_percent_of_their_mean_size": 50.9}, "ωB97M-V on a cluster against r²SCAN+rVV10": {"on_each_member's_sign": {"agree": 3, "disagree": 0}, "on_each_pair's_order": {"agree": 3, "disagree": 0}, "mean_difference": 0.267, "mean_absolute_difference_as_percent_of_the_mean_size": 11.2, "mean_absolute_difference_in_changes_between_members_as_percent_of_their_mean_size": 27.3}}}, {"quantity": "the saddle's energy from the gas, in eV", "methods_and_checks": ["Plane-wave PAW DFT on slabs in VASP 6.6.1, with no zero-point terms. A learned potential proposed the structures, r²SCAN+rVV10 converged them, and any other method is a single point on those. Where 17 saddles from the same search were set against experiments, mostly for small molecules on silicon and metals, r²SCAN+rVV10's energy from the gas was off by 0.38 eV on average (70% of their mean size), and too low in 16. Against seven measured activation energies of eliminations from silanes, halodisilanes and germanes in the gas, r²SCAN+rVV10 with zero-point terms was off by 0.18 eV on average (8%), and missed our mark on the changes between like reactions (0.28 eV off, or about 100% of their mean size). On those molecules ωB97M-V (7%) and CCSD(T) (5%) met our marks. The highest step of one atom's removal didn't predict the measured activation energies of eight whole etches of Si and SiO₂, and missed our mark. Three of those, all by halogens or their atoms, had a stage for which no path to a stable product was found, and the other five were off by 0.8 eV on average (about 80%). These checks, and any counts of repeated searches, are from calculations in our DFT code, another code. The quickest 26 of 28 steps that were searched afresh in both codes had the same sort of outcome, though in one a search found only a part of the path. Their r²SCAN+rVV10 barriers and other energies differed by a mean 0.018 eV (under 2%), and by at most 0.05 eV but for two reaction energies (0.13 and 0.28 eV), whose searches probably found different products. The other 2 weren't compared. RPBE has no dispersion term, so can put a state that dispersion binds, as it does a large adsorbed molecule, far too high. The methods' agreement is therefore also counted without it. A value “on a cluster” is a hybrid's on the slab, corrected to the named method on a cluster that is cut from it, and so isn't independent of that hybrid's."], "members": [{"member": "H₂O", "r²SCAN+rVV10": 1.69, "HSE06-D3(BJ)": 2.01, "rev-vdW-DF2": 1.69, "RPBE": 2.78, "ωB97M-V on a cluster": 2.13}, {"member": "NH₃", "r²SCAN+rVV10": 1.52, "HSE06-D3(BJ)": 1.79, "rev-vdW-DF2": 1.53, "RPBE": 2.64, "ωB97M-V on a cluster": 1.89}, {"member": "none", "r²SCAN+rVV10": 1.67, "HSE06-D3(BJ)": 1.87, "rev-vdW-DF2": 1.7, "RPBE": 2.25, "ωB97M-V on a cluster": 1.92}], "agreement": {"margin": 0.03, "all methods but RPBE and ωB97M-V on a cluster": {"on_each_member's_sign": {"agree": 3, "disagree": 0}, "on_each_pair's_order": {"agree": 2, "disagree": 0, "too_close_to_tell": 1}}, "all methods": {"on_each_member's_sign": {"agree": 3, "disagree": 0}, "on_each_pair's_order": {"agree": 1, "disagree": 1, "too_close_to_tell": 1}}, "HSE06-D3(BJ) against r²SCAN+rVV10": {"on_each_member's_sign": {"agree": 3, "disagree": 0}, "on_each_pair's_order": {"agree": 2, "disagree": 0, "too_close_to_tell": 1}, "mean_difference": 0.263, "mean_absolute_difference_as_percent_of_the_mean_size": 16.2, "mean_absolute_difference_in_changes_between_members_as_percent_of_their_mean_size": 70.6}, "rev-vdW-DF2 against r²SCAN+rVV10": {"on_each_member's_sign": {"agree": 3, "disagree": 0}, "on_each_pair's_order": {"agree": 2, "disagree": 0, "too_close_to_tell": 1}, "mean_difference": 0.0133, "mean_absolute_difference_as_percent_of_the_mean_size": 0.8, "mean_absolute_difference_in_changes_between_members_as_percent_of_their_mean_size": 17.6}, "RPBE against r²SCAN+rVV10": {"on_each_member's_sign": {"agree": 3, "disagree": 0}, "on_each_pair's_order": {"agree": 1, "disagree": 1, "too_close_to_tell": 1}, "mean_difference": 0.93, "mean_absolute_difference_as_percent_of_the_mean_size": 57.2, "mean_absolute_difference_in_changes_between_members_as_percent_of_their_mean_size": 317.6}, "ωB97M-V on a cluster against r²SCAN+rVV10": {"on_each_member's_sign": {"agree": 3, "disagree": 0}, "on_each_pair's_order": {"agree": 1, "disagree": 0, "too_close_to_tell": 2}, "mean_difference": 0.353, "mean_absolute_difference_as_percent_of_the_mean_size": 21.7, "mean_absolute_difference_in_changes_between_members_as_percent_of_their_mean_size": 111.8}}}, {"quantity": "the adsorption energy, in eV", "methods_and_checks": ["Plane-wave PAW DFT on slabs in VASP 6.6.1, with no zero-point terms. A learned potential proposed the structures, r²SCAN+rVV10 converged them, and any other method is a single point on those. Where 17 saddles from the same search were set against experiments, mostly for small molecules on silicon and metals, r²SCAN+rVV10's energy from the gas was off by 0.38 eV on average (70% of their mean size), and too low in 16. Against seven measured activation energies of eliminations from silanes, halodisilanes and germanes in the gas, r²SCAN+rVV10 with zero-point terms was off by 0.18 eV on average (8%), and missed our mark on the changes between like reactions (0.28 eV off, or about 100% of their mean size). On those molecules ωB97M-V (7%) and CCSD(T) (5%) met our marks. The highest step of one atom's removal didn't predict the measured activation energies of eight whole etches of Si and SiO₂, and missed our mark. Three of those, all by halogens or their atoms, had a stage for which no path to a stable product was found, and the other five were off by 0.8 eV on average (about 80%). These checks, and any counts of repeated searches, are from calculations in our DFT code, another code. The quickest 26 of 28 steps that were searched afresh in both codes had the same sort of outcome, though in one a search found only a part of the path. Their r²SCAN+rVV10 barriers and other energies differed by a mean 0.018 eV (under 2%), and by at most 0.05 eV but for two reaction energies (0.13 and 0.28 eV), whose searches probably found different products. The other 2 weren't compared. RPBE has no dispersion term, so can put a state that dispersion binds, as it does a large adsorbed molecule, far too high. The methods' agreement is therefore also counted without it. A value “on a cluster” is a hybrid's on the slab, corrected to the named method on a cluster that is cut from it, and so isn't independent of that hybrid's."], "members": [{"member": "H₂O", "r²SCAN+rVV10": -0.93, "HSE06-D3(BJ)": -0.87, "rev-vdW-DF2": -0.86, "RPBE": -0.32, "ωB97M-V on a cluster": -0.83}, {"member": "NH₃", "r²SCAN+rVV10": -0.92, "HSE06-D3(BJ)": -0.89, "rev-vdW-DF2": -0.87, "RPBE": -0.35, "ωB97M-V on a cluster": -0.82}, {"member": "none", "r²SCAN+rVV10": -0.4, "HSE06-D3(BJ)": -0.39, "rev-vdW-DF2": -0.38, "RPBE": -0.1, "ωB97M-V on a cluster": -0.34}], "agreement": {"margin": 0.03, "all methods but RPBE and ωB97M-V on a cluster": {"on_each_member's_sign": {"agree": 3, "disagree": 0}, "on_each_pair's_order": {"agree": 2, "disagree": 0, "too_close_to_tell": 1}}, "all methods": {"on_each_member's_sign": {"agree": 3, "disagree": 0}, "on_each_pair's_order": {"agree": 2, "disagree": 0, "too_close_to_tell": 1}}, "HSE06-D3(BJ) against r²SCAN+rVV10": {"on_each_member's_sign": {"agree": 3, "disagree": 0}, "on_each_pair's_order": {"agree": 2, "disagree": 0, "too_close_to_tell": 1}, "mean_difference": 0.0333, "mean_absolute_difference_as_percent_of_the_mean_size": 4.4, "mean_absolute_difference_in_changes_between_members_as_percent_of_their_mean_size": 9.4}, "rev-vdW-DF2 against r²SCAN+rVV10": {"on_each_member's_sign": {"agree": 3, "disagree": 0}, "on_each_pair's_order": {"agree": 2, "disagree": 0, "too_close_to_tell": 1}, "mean_difference": 0.0467, "mean_absolute_difference_as_percent_of_the_mean_size": 6.2, "mean_absolute_difference_in_changes_between_members_as_percent_of_their_mean_size": 9.4}, "RPBE against r²SCAN+rVV10": {"on_each_member's_sign": {"agree": 3, "disagree": 0}, "on_each_pair's_order": {"agree": 2, "disagree": 0, "too_close_to_tell": 1}, "mean_difference": 0.493, "mean_absolute_difference_as_percent_of_the_mean_size": 65.8, "mean_absolute_difference_in_changes_between_members_as_percent_of_their_mean_size": 58.5}, "ωB97M-V on a cluster against r²SCAN+rVV10": {"on_each_member's_sign": {"agree": 3, "disagree": 0}, "on_each_pair's_order": {"agree": 2, "disagree": 0, "too_close_to_tell": 1}, "mean_difference": 0.0867, "mean_absolute_difference_as_percent_of_the_mean_size": 11.6, "mean_absolute_difference_in_changes_between_members_as_percent_of_their_mean_size": 7.5}}}, {"quantity": "the reaction energy, in eV", "methods_and_checks": ["Plane-wave PAW DFT on slabs in VASP 6.6.1, with no zero-point terms. A learned potential proposed the structures, r²SCAN+rVV10 converged them, and any other method is a single point on those. Where 17 saddles from the same search were set against experiments, mostly for small molecules on silicon and metals, r²SCAN+rVV10's energy from the gas was off by 0.38 eV on average (70% of their mean size), and too low in 16. Against seven measured activation energies of eliminations from silanes, halodisilanes and germanes in the gas, r²SCAN+rVV10 with zero-point terms was off by 0.18 eV on average (8%), and missed our mark on the changes between like reactions (0.28 eV off, or about 100% of their mean size). On those molecules ωB97M-V (7%) and CCSD(T) (5%) met our marks. The highest step of one atom's removal didn't predict the measured activation energies of eight whole etches of Si and SiO₂, and missed our mark. Three of those, all by halogens or their atoms, had a stage for which no path to a stable product was found, and the other five were off by 0.8 eV on average (about 80%). These checks, and any counts of repeated searches, are from calculations in our DFT code, another code. The quickest 26 of 28 steps that were searched afresh in both codes had the same sort of outcome, though in one a search found only a part of the path. Their r²SCAN+rVV10 barriers and other energies differed by a mean 0.018 eV (under 2%), and by at most 0.05 eV but for two reaction energies (0.13 and 0.28 eV), whose searches probably found different products. The other 2 weren't compared. RPBE has no dispersion term, so can put a state that dispersion binds, as it does a large adsorbed molecule, far too high. The methods' agreement is therefore also counted without it. A value “on a cluster” is a hybrid's on the slab, corrected to the named method on a cluster that is cut from it, and so isn't independent of that hybrid's. A relay comes back unchanged, so it can't change this energy. Any differences here only show which forms of the surface and the product each case's search found."], "members": [{"member": "H₂O", "note": "It's to the lowest product found, which is at another bond or site than the path. The path's own is +0.67 eV in r²SCAN+rVV10.", "r²SCAN+rVV10": 0.6, "HSE06-D3(BJ)": 0.77, "rev-vdW-DF2": 0.68, "RPBE": 1.17}, {"member": "NH₃", "note": "It's to the lowest product found, which is at another bond or site than the path. The path's own is +0.67 eV in r²SCAN+rVV10.", "r²SCAN+rVV10": 0.6, "HSE06-D3(BJ)": 0.77, "rev-vdW-DF2": 0.68, "RPBE": 1.17}, {"member": "none", "r²SCAN+rVV10": 0.6, "HSE06-D3(BJ)": 0.77, "rev-vdW-DF2": 0.68, "RPBE": 1.17, "ωB97M-V on a cluster": 0.66}], "agreement": {"margin": 0.03, "all methods but RPBE and ωB97M-V on a cluster": {"on_each_member's_sign": {"agree": 3, "disagree": 0}, "on_each_pair's_order": {"agree": 0, "disagree": 0, "too_close_to_tell": 3}}, "all methods": {"on_each_member's_sign": {"agree": 3, "disagree": 0}, "on_each_pair's_order": {"agree": 0, "disagree": 0, "too_close_to_tell": 3}}, "HSE06-D3(BJ) against r²SCAN+rVV10": {"on_each_member's_sign": {"agree": 3, "disagree": 0}, "on_each_pair's_order": {"agree": 0, "disagree": 0, "too_close_to_tell": 3}, "mean_difference": 0.17, "mean_absolute_difference_as_percent_of_the_mean_size": 28.3, "mean_absolute_difference_in_changes_between_members_as_percent_of_their_mean_size": null}, "rev-vdW-DF2 against r²SCAN+rVV10": {"on_each_member's_sign": {"agree": 3, "disagree": 0}, "on_each_pair's_order": {"agree": 0, "disagree": 0, "too_close_to_tell": 3}, "mean_difference": 0.08, "mean_absolute_difference_as_percent_of_the_mean_size": 13.3, "mean_absolute_difference_in_changes_between_members_as_percent_of_their_mean_size": null}, "RPBE against r²SCAN+rVV10": {"on_each_member's_sign": {"agree": 3, "disagree": 0}, "on_each_pair's_order": {"agree": 0, "disagree": 0, "too_close_to_tell": 3}, "mean_difference": 0.57, "mean_absolute_difference_as_percent_of_the_mean_size": 95.0, "mean_absolute_difference_in_changes_between_members_as_percent_of_their_mean_size": null}}}]}